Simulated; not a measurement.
{"formula": "GaTe", "space_group": "C2/m", "property": "Raman spectrum", "method": {"name": "harmonic modes at Γ, from force constants by displacements in r²SCAN+rVV10, and Born charges and Raman tensors by perturbation theory in r²SCAN, with Placzek's formula for a powder's areas at 532 nm and 300 K, off resonance", "program": "The DFT code, with our own scripts for the modes, their symmetries and their areas", "known_error": "In our tests on 40 insulators, half of 110 measured Raman lines were met within 1.4%, and nine in ten within 7%; the line of largest area was the one that is measured strongest in 8 of 10 crystals (whose spectra we took from memory), and no efficiency was set against a measured one."}, "notes": ["Strongest means of largest area. Widths aren't calculated, and a narrow line may stand taller.", "Only a few kinds of bond are examined in naming a mode's motion, so it may also stretch others.", "The values leave out spin–orbit coupling.", "The remaining notes are on the crystal's structure and ground state.", "The gap in r²SCAN+rVV10 is typically 20 to 30% too narrow, by our tests."], "caution": "Some of these results are doubtful; see the notes after them.", "values": {"lines_allowed_by_symmetry": 18, "strongest_line_cm-1": 116, "strongest_line_percent_of_area": 42, "strongest_line_efficiency_1e-9_per_cm_per_sr": 9000, "total_efficiency_1e-9_per_cm_per_sr": 21000, "lines": [{"frequency_cm-1": 41, "symmetry": "Ag", "area_percent_of_strongest": null, "kinetic_energy_and_motion": "Te 64%, Ga 36%"}, {"frequency_cm-1": 42, "symmetry": "Bg", "area_percent_of_strongest": null, "kinetic_energy_and_motion": "Te 65%, Ga 35%"}, {"frequency_cm-1": 53, "symmetry": "Ag", "area_percent_of_strongest": 3, "kinetic_energy_and_motion": "Te 71%, Ga 29%"}, {"frequency_cm-1": 57, "symmetry": "Bg", "area_percent_of_strongest": 18, "kinetic_energy_and_motion": "Te 62%, Ga 38%"}, {"frequency_cm-1": 65, "symmetry": "Bg", "area_percent_of_strongest": 3, "kinetic_energy_and_motion": "Te 65%, Ga 35%"}, {"frequency_cm-1": 67, "symmetry": "Ag", "area_percent_of_strongest": 16, "kinetic_energy_and_motion": "Te 63%, Ga 37%"}, {"frequency_cm-1": 77, "symmetry": "Ag", "area_percent_of_strongest": 11, "kinetic_energy_and_motion": "Te 64%, Ga 36%"}, {"frequency_cm-1": 110, "symmetry": "Ag", "area_percent_of_strongest": 64, "kinetic_energy_and_motion": "Te 94%"}, {"frequency_cm-1": 116, "symmetry": "Ag", "area_percent_of_strongest": 100, "kinetic_energy_and_motion": "Te 96%"}, {"frequency_cm-1": 154, "symmetry": "Ag", "area_percent_of_strongest": 1, "kinetic_energy_and_motion": "Te 57%, Ga 43%; stretches Ga–Te"}, {"frequency_cm-1": 165, "symmetry": "Bg", "area_percent_of_strongest": 5, "kinetic_energy_and_motion": "Ga 65%, Te 35%; stretches Ga–Te"}, {"frequency_cm-1": 170, "symmetry": "Bg", "area_percent_of_strongest": 4, "kinetic_energy_and_motion": "Ga 63%, Te 37%; stretches Ga–Te"}, {"frequency_cm-1": 177, "symmetry": "Bg", "area_percent_of_strongest": 2, "kinetic_energy_and_motion": "Ga 64%, Te 36%; stretches Ga–Te"}, {"frequency_cm-1": 179, "symmetry": "Ag", "area_percent_of_strongest": 4, "kinetic_energy_and_motion": "Ga 71%, Te 29%; stretches Ga–Te"}, {"frequency_cm-1": 210, "symmetry": "Ag", "area_percent_of_strongest": 5, "kinetic_energy_and_motion": "Ga 75%, Te 25%; stretches Ga–Te"}, {"frequency_cm-1": 213, "symmetry": "Ag", "area_percent_of_strongest": "<1", "kinetic_energy_and_motion": "Ga 73%, Te 27%; stretches Ga–Te"}, {"frequency_cm-1": 269, "symmetry": "Ag", "area_percent_of_strongest": 3, "kinetic_energy_and_motion": "Ga 96%"}, {"frequency_cm-1": 285, "symmetry": "Ag", "area_percent_of_strongest": 1, "kinetic_energy_and_motion": "Ga 94%"}], "optical_modes_by_where_symmetry_allows_them": {"Raman": "12Ag + 6Bg", "infrared": "5Au + 10Bu"}, "mean_electronic_permittivity": 8.66}, "measured": ["The measured highest Raman-active phonon that isn't an LO mode is 284 cm⁻¹, at room temperature, by Raman spectroscopy, on a single crystal (Hoang et al., Scientific Reports, 2021).", "A measured frequency includes anharmonicity, which a harmonic one leaves out, and a mode that the measurement doesn't see can lie higher.", "Measured: electronic permittivity 6.2."], "structure": {"cell": {"a": 17.595, "b": 4.084, "c": 10.543, "beta": 105.3}, "sites": [["Ga", "4i", 0.0629, 0, 0.0824], ["Ga", "4i", 0.2604, 0, 0.6986], ["Ga", "4i", 0.3623, 0, 0.583], ["Te", "4i", 0.0409, 0, 0.3253], ["Te", "4i", 0.3395, 0, 0.3249], ["Te", "4i", 0.345, 0, 0.9482]], "relaxed_in": "r²SCAN+rVV10", "starting_structure": "a measured one from the Crystallography Open Database"}, "ground_state": {"method": "r²SCAN+rVV10", "program": "dft", "energy_above_hull_meV_per_atom": 0, "magnetic_order": "none"}, "notes_on_the_results": {"notes": ["Its lines under 50 cm⁻¹ aren't counted among the strongest, in the shares or in the efficiencies. They lie close to the laser's own line, and their areas go nearly as the inverse square of an unsure frequency. As calculated, and in percent of the strongest line above 50 cm⁻¹, those areas are 6 at 41 and under 1 at 42 cm⁻¹.", "In the vibration at 116 cm⁻¹, with the largest move of an atom taken as 0.1 Å, the first-order changes of length include +0.03 to +0.05 Å for Ga–Ga (2.42 to 2.43 Å long) and 0.00 to +0.08 Å for Ga–Te (2.64 to 2.69 Å long, and changing most at 2.69).", "For the three strongest lines above 50 cm⁻¹, the sites with at least 15% of the kinetic energy are: Te1 (47%) and Te3 (44%) in the Ag line at 116 cm⁻¹; Te2 (52%), Te1 (25%) and Te3 (17%) in the Ag line at 110 cm⁻¹; Te2 (37%), Te1 (25%), Ga2 (20%) and Ga3 (16%) in the Bg line at 57 cm⁻¹. An element's sites are numbered in the structure's order.", "With a least direct gap of only 1.33 eV in r²SCAN+rVV10, the Raman strengths are rough, and in our test a gap of 1.2 eV gave ZnO the wrong strongest line. They grow fast as a gap narrows, so any error in the gap shows in them, and a laser of 2.33 eV that is near the real gap, or above it, gives other strengths, by resonance.", "A separate calculation of its harmonic spectrum, by frozen waves, found no imaginary mode at its own wavevectors."]}, "run_times": {"this_property": ["r²SCAN+rVV10 finite-difference Γ-point phonons with their ground state (12 atoms, 60 k-points): 3.8 min on 16 vCPUs (AMD EPYC).", "r²SCAN DFPT permittivity and Born charges with their ground state (12 atoms, 60 k-points, further k-points of its own for the field's response): 92 s on 16 vCPUs (AMD EPYC).", "r²SCAN DFPT Raman tensors and χ⁽²⁾ with their ground state (12 atoms, 36 k-points, 288-point k-mesh for the density and further k-points of its own for the field's response): 15 min on 16 vCPUs (AMD EPYC).", "Together these used 5.4 vCPU-hours."]}}